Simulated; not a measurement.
{"material": "amorphous Si₅₃Al₂₄B₁₈Zr₅ oxynitride with 22% N", "family": "silicate glasses and oxynitrides", "design": {"base": "Si", "second": "Al", "second_percent": 24, "third": "B", "third_percent": 18, "fourth": "Zr", "fourth_percent": 5, "nitrogen": 22}, "nominal_atomic_percent": {"Al": 9.19, "B": 6.89, "N": 13.58, "O": 48.14, "Si": 20.29, "Zr": 1.91}, "method": "One cell of this glass, which learned potentials quenched from the melt and DFT then relaxed. One cell's values scatter about the glass's. Springs kept the hot anions from pairing. So fast a quench leaves more disorder than a real glass has, and the composition may really crystallise or unmix. VASP then calculated the cells in r²SCAN+rVV10 at one k-point, without spin. A cell counts as relaxed if no force is over 0.15 eV/Å. A learned potential proposes how the ions follow a strain or a field, and directions in which it slides are pinned. That can leave one cell's modulus a fifth too high. The moduli are Voigt's averages, an upper bound. Neighbours are counted within 1.32 times the cation's usual distance to its three nearest anions, and their means are over the cations. The mean bond length averages each kind of bond's median. The formation energy is from the elements' crystals and molecules, whose runs had their own cutoff and k-meshes, with no correction. The electrons' responses are plain r²SCAN's. The spectrum is of independent electrons on a finer mesh, with the empty bands raised by HSE06's shift. Tauc's line is fitted where α is 30,000 to 200,000 per cm, and no gap is given where it ends well below the cells' lowest transitions. The index is at 633 nm, from ε∞ in a finite field, with that spectrum's dispersion.", "check_against_measurements": {"summary": "Against measurements on dense films and bulk glasses of oxides and oxynitrides, this method's mean error, and its root-mean-square error in a change, were: density 1% low and 5% (45 cases); Young's modulus 18% low and 21% (29 cases); index 1% high and 3% (34 cases); dielectric constant κ 3% low and 37% (76 cases); Tauc gap 13% low and 23% (31 cases, and 1 with no value). Over amorphous materials of all sorts, they were 1% high and 2% for 50 bond lengths, and 1% high and 13% for 53 coordination numbers. No formation energy or thermal conductivity was compared.", "properties": {"density": {"bar": "met", "least_change_taken_as_resolved": "12%"}, "Young's modulus": {"bar": "missed, with an error in a change of 21% (23% among films), against a bar of 11% and 64% for predicting no change", "least_change_taken_as_resolved": "26%"}, "refractive index": {"bar": "missed, with an error in a change of 4.1% among films, against a bar of 3.5% and 19% for predicting no change", "least_change_taken_as_resolved": "7%"}, "dielectric constant κ": {"bar": "missed, with an error in a change of 37% (45% among films), against a bar of 15% and 90% for predicting no change", "least_change_taken_as_resolved": "57%"}, "Tauc gap": {"bar": "missed, with an error in a change of 23%, against a bar of 9% and 39% for predicting no change", "least_change_taken_as_resolved": "26%"}, "mean bond length": {"bar": "missed, with an error in a change of 2.7% among films, against a bar of 2% and 22% for predicting no change", "least_change_taken_as_resolved": "4%"}, "mean coordination number": {"bar": "missed, with an error in a change of 13% (15% among films), against a bar of 10% and 69% for predicting no change", "least_change_taken_as_resolved": "17%"}}}, "caution": "Some of these results are doubtful; see the notes after them.", "atoms_in_the_cell": {"Al": 9, "B": 7, "N": 14, "O": 49, "Si": 21, "Zr": 2}, "density_g_per_cm3": 2.716, "youngs_modulus_gpa": 103.887, "mean_coordination": 4.0, "mean_bond_length_angstrom": 1.7, "formation_energy_ev_per_atom": -2.504, "static_dielectric_constant": 6.054, "refractive_index": 1.669, "tauc_gap_ev": 5.169, "bulk_modulus_gpa": 76.902, "shear_modulus_gpa": 40.745, "electronic_dielectric_constant": 2.735, "hse06_gap_between_levels_at_gamma_ev": 4.444, "failures": [], "structure_from_the_learned_potential": {"cubic_cell_side_angstrom": 10.827, "positions_angstrom": {"Al": [[1.058, 2.215, 9.467], [6.089, 8.597, 1.903], [6.301, 2.352, 1.629], [9.549, 3.458, 8.482], [1.551, 9.051, 5.488], [7.596, 0.301, 3.154], [7.201, 10.666, 0.132], [2.22, 0.922, 4.995], [5.962, 4.724, 10.389]], "B": [[7.92, 4.054, 1.397], [9.758, 6.833, 4.782], [0.652, 4.274, 7.019], [0.887, 9.919, 0.942], [0.391, 6.8, 6.678], [1.59, 10.478, 9.427], [9.348, 2.938, 10.801]], "N": [[6.998, 7.041, 2.312], [1.992, 0.834, 8.795], [0.655, 10.574, 10.524], [0.235, 5.933, 1.17], [9.273, 7.168, 10.727], [6.501, 4.275, 1.454], [9.411, 4.226, 10.18], [1.213, 8.488, 0.783], [7.055, 1.063, 9.579], [0.954, 3.794, 5.678], [0.637, 3.551, 8.247], [5.119, 2.518, 0.052], [6.505, 8.854, 10.773], [10.161, 1.954, 10.213]], "O": [[2.123, 9.239, 9.115], [7.205, 4.829, 3.958], [7.771, 7.814, 8.526], [7.597, 9.379, 2.552], [2.28, 3.265, 10.333], [1.195, 7.837, 6.651], [0.242, 9.759, 4.542], [4.927, 9.238, 2.975], [6.436, 3.74, 8.842], [8.784, 5.017, 1.728], [6.866, 3.411, 6.052], [3.261, 0.307, 3.78], [5.201, 7.674, 8.512], [0.634, 1.51, 4.251], [3.013, 2.053, 6.066], [0.742, 10.584, 2.11], [9.319, 10.624, 8.748], [9.812, 8.188, 2.259], [2.182, 5.713, 2.949], [6.397, 5.833, 7.146], [4.816, 10.177, 5.695], [4.153, 4.853, 10.262], [9.987, 6.745, 6.109], [2.945, 8.594, 4.563], [9.304, 0.62, 3.188], [6.556, 8.353, 6.26], [2.007, 6.668, 9.675], [4.732, 1.919, 8.157], [3.471, 4.022, 4.485], [8.68, 4.67, 7.572], [3.19, 4.49, 7.147], [6.976, 2.269, 3.45], [8.74, 2.086, 7.701], [4.691, 10.153, 9.013], [0.328, 3.823, 3.02], [4.812, 5.699, 2.991], [10.626, 6.212, 3.918], [8.897, 10.475, 0.461], [8.332, 2.776, 0.984], [6.588, 0.62, 1.624], [2.121, 10.534, 6.255], [3.525, 3.674, 1.872], [0.788, 5.641, 7.361], [6.821, 6.179, 10.28], [8.661, 7.524, 4.402], [9.201, 3.151, 4.705], [7.071, 10.737, 7.228], [3.868, 8.254, 10.745], [7.17, 10.585, 4.716]], "Si": [[5.798, 2.145, 9.325], [7.681, 7.528, 10.131], [7.135, 4.402, 7.338], [0.598, 5.422, 2.754], [6.515, 7.4, 7.559], [7.559, 3.357, 4.563], [9.599, 5.518, 0.363], [3.488, 4.8, 3.076], [8.065, 0.723, 8.213], [10.74, 0.062, 3.471], [3.999, 9.737, 4.179], [5.05, 8.763, 9.717], [6.409, 5.537, 2.723], [9.903, 0.255, 10.217], [8.324, 7.961, 2.889], [2.29, 8.116, 10.304], [10.604, 7.592, 0.992], [2.727, 3.628, 5.856], [6.458, 9.956, 5.952], [10.8, 3.095, 4.435], [3.727, 3.472, 0.278]], "Zr": [[3.601, 0.347, 7.641], [2.314, 4.93, 8.88]]}}, "structure_relaxed_by_dft": {"cubic_cell_side_angstrom": 10.818, "positions_angstrom": {"Al": [[1.056, 2.192, 9.465], [6.085, 8.588, 1.892], [6.323, 2.364, 1.615], [9.543, 3.429, 8.489], [1.548, 9.032, 5.48], [7.582, 0.316, 3.147], [7.204, 10.653, 0.135], [2.213, 0.916, 4.995], [5.953, 4.721, 10.38]], "B": [[7.906, 4.068, 1.397], [9.741, 6.83, 4.792], [0.636, 4.259, 7.028], [0.892, 9.931, 0.941], [0.388, 6.786, 6.688], [1.597, 10.47, 9.404], [9.317, 2.938, 10.788]], "N": [[7.0, 7.042, 2.304], [1.997, 0.829, 8.76], [0.673, 10.605, 10.516], [0.24, 5.939, 1.182], [9.271, 7.168, 10.721], [6.492, 4.298, 1.46], [9.388, 4.231, 10.179], [1.214, 8.497, 0.783], [7.06, 1.053, 9.57], [0.954, 3.788, 5.684], [0.636, 3.522, 8.246], [5.13, 2.529, 0.051], [6.504, 8.843, 10.761], [10.118, 1.956, 10.18]], "O": [[2.126, 9.223, 9.111], [7.204, 4.835, 3.965], [7.769, 7.807, 8.511], [7.585, 9.383, 2.552], [2.277, 3.236, 10.33], [1.211, 7.809, 6.635], [0.24, 9.757, 4.543], [4.921, 9.238, 2.952], [6.444, 3.734, 8.837], [8.796, 5.005, 1.738], [6.858, 3.398, 6.048], [3.25, 0.303, 3.774], [5.2, 7.686, 8.488], [0.639, 1.512, 4.247], [3.012, 2.046, 6.062], [0.732, 10.595, 2.107], [9.319, 10.601, 8.731], [9.807, 8.201, 2.262], [2.182, 5.73, 2.973], [6.404, 5.822, 7.142], [4.804, 10.148, 5.679], [4.145, 4.848, 10.25], [9.968, 6.742, 6.121], [2.932, 8.572, 4.54], [9.288, 0.629, 3.187], [6.554, 8.334, 6.232], [1.987, 6.656, 9.686], [4.735, 1.925, 8.141], [3.469, 4.002, 4.474], [8.69, 4.644, 7.562], [3.189, 4.485, 7.148], [6.976, 2.276, 3.438], [8.719, 2.074, 7.686], [4.682, 10.16, 9.028], [0.339, 3.823, 3.02], [4.811, 5.709, 3.011], [10.613, 6.212, 3.927], [8.899, 10.449, 0.452], [8.29, 2.775, 0.982], [6.589, 0.628, 1.613], [2.129, 10.511, 6.247], [3.515, 3.703, 1.864], [0.765, 5.623, 7.378], [6.817, 6.171, 10.261], [8.646, 7.527, 4.403], [9.198, 3.154, 4.705], [7.053, 10.705, 7.228], [3.873, 8.232, 10.736], [7.151, 10.598, 4.709]], "Si": [[5.798, 2.133, 9.317], [7.682, 7.52, 10.121], [7.139, 4.385, 7.336], [0.602, 5.427, 2.766], [6.515, 7.392, 7.541], [7.558, 3.358, 4.561], [9.599, 5.521, 0.371], [3.485, 4.811, 3.082], [8.057, 0.705, 8.2], [10.724, 0.069, 3.471], [3.985, 9.718, 4.16], [5.05, 8.76, 9.71], [6.404, 5.546, 2.733], [9.9, 0.252, 10.2], [8.316, 7.965, 2.889], [2.289, 8.105, 10.303], [10.603, 7.596, 0.998], [2.728, 3.625, 5.853], [6.447, 9.94, 5.935], [10.798, 3.097, 4.437], [3.72, 3.463, 0.277]], "Zr": [[3.611, 0.349, 7.624], [2.308, 4.923, 8.879]]}}, "notes_on_the_results": {"known_limit": "Over the 6 cells of amorphous Si₅₃Al₂₄B₁₈Zr₅ oxynitride with 22% N, 4 of the 42 B atoms have only two neighbours. The learned potential's fast quench often leaves such atoms, so boron's coordination here, and the properties that depend on it, needn't be a real glass's."}, "run_times": ["melt and quench on the learned potential PET-MAD-S 1.6 (with VASP's single points, to correct its pressure), 6 runs (99 to 102 atoms): 3,590 to 8,650 s each on 4 vCPUs (AMD EPYC, Intel Xeon).", "r²SCAN+rVV10 relaxation in VASP, 6 runs (99 to 102 atoms): 230 to 433 s each on 16 vCPUs (AMD EPYC, Intel Xeon).", "r²SCAN response to a field in VASP, 4 runs (99 to 102 atoms): 629 to 1,293 s each on 16 vCPUs (AMD EPYC, Intel Xeon).", "r²SCAN+rVV10 force constants in VASP, 4 runs (99 to 102 atoms): 480 to 623 s each on 16 vCPUs (AMD EPYC, Intel Xeon).", "r²SCAN+rVV10 elastic constants in VASP, 6 runs (99 to 102 atoms): 605 to 1,988 s each on 16 vCPUs (AMD EPYC, Intel Xeon).", "HSE06 levels in VASP, 4 runs (99 to 102 atoms): 138 to 335 s each on 16 vCPUs (AMD EPYC).", "r²SCAN optical spectrum in VASP, 4 runs (99 to 102 atoms): 377 to 1,126 s each on 16 vCPUs (AMD EPYC)."]}